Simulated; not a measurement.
{"material": "amorphous In₆₁Zn₂₈Sn₁₁ oxide", "nominal_atomic_percent": {"In": 25.26, "O": 58.59, "Sn": 4.55, "Zn": 11.59}, "how_its_cells_were_made": "The learned potential PET-MAD-S 1.6 cooled 6 melts of about 102 atoms (starting temperature 3000 to 3500 K) at 70 to 640 K/ps, with its pressure corrected to DFT's, to 45% of their starting temperature, and then to 300 K in a few ps. VASP, in r²SCAN+rVV10 without spin, then relaxed each glass's atoms and volume at 0 K. Springs kept the hot anions from pairing. So fast a quench leaves more disorder than a real glass has, and the composition may really crystallise or unmix.", "cell": "Number 3 of 6. One cell's values scatter about the glass's.", "atoms_in_the_cell": {"In": 26, "O": 61, "Sn": 5, "Zn": 12}, "structure": {"method": "A learned potential's quench, last relaxed in r²SCAN+rVV10 by our DFT code.", "cubic_cell_side_angstrom": 11.262, "positions_angstrom": {"In": [[8.3, 4.21, 1.47], [9.96, 0.11, 6.5], [2.24, 10.85, 4.18], [6.01, 10.2, 3.78], [1.29, 8.88, 6.12], [4.85, 7.81, 6.69], [6.44, 1.91, 6.6], [9.7, 3.66, 7.19], [1.45, 0.99, 7.86], [0.74, 1.59, 1.9], [2.23, 6.56, 0.01], [3.86, 1.98, 9.15], [7.21, 9.71, 6.97], [6.19, 2.06, 0.64], [7.82, 7.51, 9.66], [11.24, 7.47, 3.34], [2.76, 9.07, 9.39], [5.0, 5.73, 9.63], [3.81, 4.02, 6.87], [8.28, 7.52, 2.06], [9.7, 10.41, 3.76], [9.2, 0.6, 0.46], [7.88, 1.62, 3.65], [0.39, 4.76, 2.17], [9.21, 7.45, 6.52], [5.78, 4.27, 3.72]], "O": [[3.27, 1.92, 7.09], [7.26, 0.58, 10.92], [4.59, 3.85, 8.85], [8.89, 7.08, 0.11], [6.25, 1.0, 4.77], [3.0, 7.51, 5.68], [4.03, 10.25, 3.3], [11.07, 3.08, 3.2], [4.13, 5.36, 0.46], [6.96, 5.72, 2.07], [6.99, 3.8, 11.11], [5.13, 3.02, 2.22], [4.85, 5.87, 7.3], [8.6, 5.47, 6.32], [8.01, 0.37, 7.35], [10.74, 4.31, 5.52], [1.69, 8.72, 3.65], [10.19, 4.4, 0.66], [1.65, 2.62, 9.26], [2.66, 0.01, 9.27], [9.92, 10.06, 10.86], [9.66, 6.03, 3.05], [3.43, 7.64, 1.74], [1.68, 3.43, 1.04], [7.09, 5.68, 9.0], [1.05, 8.78, 10.78], [7.77, 10.81, 2.95], [7.06, 7.62, 6.9], [3.33, 7.06, 9.66], [9.61, 7.93, 8.55], [1.84, 1.56, 3.85], [11.0, 10.97, 8.23], [4.5, 9.2, 8.22], [4.67, 6.05, 3.46], [7.16, 9.48, 9.15], [11.15, 7.3, 5.6], [5.62, 3.77, 5.75], [4.16, 1.83, 11.23], [0.76, 5.42, 10.21], [7.83, 3.76, 3.7], [0.62, 6.69, 1.36], [8.97, 9.45, 5.75], [2.52, 10.64, 6.29], [5.49, 9.68, 5.77], [4.03, 9.83, 11.09], [6.36, 8.33, 2.45], [1.13, 8.56, 8.13], [1.88, 11.01, 1.46], [9.89, 3.73, 9.2], [5.93, 7.41, 10.88], [1.48, 5.87, 3.71], [5.49, 0.82, 8.16], [0.18, 10.41, 5.06], [8.16, 2.08, 1.64], [10.53, 0.08, 2.07], [7.7, 3.23, 7.6], [2.07, 4.14, 5.77], [9.92, 8.76, 2.49], [11.23, 1.96, 6.68], [10.95, 1.73, 0.01], [9.53, 1.12, 4.74]], "Sn": [[10.91, 9.27, 9.32], [0.26, 3.45, 10.42], [3.03, 7.17, 3.7], [0.72, 2.78, 4.98], [5.32, 6.78, 1.5]], "Zn": [[2.95, 0.27, 11.2], [7.9, 3.92, 9.48], [5.51, 9.25, 10.09], [6.77, 5.26, 7.05], [10.53, 6.27, 11.1], [3.43, 9.61, 1.62], [0.15, 9.88, 0.97], [4.24, 10.9, 7.12], [3.63, 3.52, 1.05], [7.17, 0.27, 9.12], [9.13, 4.92, 4.51], [0.96, 5.69, 5.68]]}}, "density": {"method": "The volume that VASP's r²SCAN+rVV10 gave after the learned potential's quench.", "known_error": "It was 4% from the measured density (root mean square) in 45 oxide glasses and dense films.", "g_per_cm3": 6.21}, "thermal_conductivity": {"method": "Calculated by the harmonic theory of Allen and Feldman, in r²SCAN+rVV10 without spin, by our plane-wave PAW DFT code. That relaxed the cell's atoms again at its volume, to 0.003 eV/Å, and found its force constants by perturbation theory, at 500 eV and Γ. They were interpolated to 4×4×4 wavevectors, with the long-ranged forces of the Born charges. A mode's diffusivity sums its couplings to the others by the heat flux, and we gave that sum's delta function a Gaussian's standard deviation of 0.92 meV, which is four spacings of the lower half of the modes. The modes have Bose–Einstein statistics, and the structure is frozen at every temperature. Anharmonicity, the long free paths of sound waves, any electrons' heat and a film's interfaces are left out.", "known_error": "It usually reads low, and it failed its check on films. For about 55 bulk oxide glasses at room temperature, it gave a median 0.8 of the measured value, and 0.65 to 1.1 for eight in ten. About a quarter of those were measured as diffusivities, which we multiplied by our own heat capacities. For 19 oxide and nitride films the median was 0.8 too, but that range was 0.5 to 1.6, and it predicted the changes between one laboratory's films no better than assuming none. In–Zn and In–Ga–Zn oxides read 0.45 to 0.75, and no oxide of Hf or Zr could be checked. Other temperatures are nearly unchecked, and the cold values can be much lower still, as Si₃N₄'s was at 100 K.", "at_300_k_w_per_m_k": 0.735, "along_x_y_and_z_at_300_k_w_per_m_k": [0.803, 0.701, 0.703], "by_temperature_w_per_m_k": {"100 K": 0.428, "150 K": 0.552, "200 K": 0.638, "250 K": 0.696, "300 K": 0.735, "400 K": 0.783, "500 K": 0.809, "600 K": 0.824}}, "dielectric_response": {"method": "Perturbation theory in r²SCAN+rVV10 by our DFT code, on a shifted 2×2×2 mesh, with the ions' part from the harmonic modes at Γ. One soft mode can dominate that part in a cell.", "known_error": "These weren't themselves checked against measurements. In 356 oxide cells both constants were a median 2% above those of a method in VASP, whose static constant erred by about 25% against measured oxides. That one was 1.6 to 1.8 times too high for five of nine films with much La or Zr, and only 0.4 to 0.6 of the four highest measured constants, those of Nb₂O₅, SrTa₂O₆, LaLuO₃ and a bismuth borate.", "electronic_dielectric_constant": 4.3, "static_dielectric_constant": 14.4, "mean_born_charges_e": {"In": 3.18, "O": -2.09, "Sn": 3.89, "Zn": 2.09}}, "notes_on_the_results": {"remarks": ["4 of the 6 melts showed Bragg peaks at first, and ended amorphous only when cooled again, faster."]}, "run_times": ["r²SCAN+rVV10 relaxation, perturbation theory with a field and Allen–Feldman sums in our DFT code (104 atoms): 869 s on 16 vCPUs (AMD EPYC)."]}